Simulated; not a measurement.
{"material": "amorphous SiO₂/largely crystalline HfO₂ with an oxide layer of 75% Mo and 25% Pa", "family": "dipole layers between amorphous silica and largely crystalline hafnia", "design": {"dopant": "Pa", "codopant": "Mo", "share": 75}, "added_cations_1e14_per_cm2": {"Mo": 5.44, "Pa": 1.81}, "method": "Learned potentials made this structure. NEP89 quenched the two films, and PET-MAD relaxed them, and then, with every mass set to 25 u, melted the middle of the stack at 5000 K, held it at 3200 K for 4.5 ps, cooled it to 1400 K in 9 ps and then to 100 K, and relaxed it. r²SCAN at 500 eV (PAW, Γ point, dipole correction) then relaxed it for up to 12 steps, towards 0.12 eV/Å. Atoms tagged 0 stayed where the potentials put them, and those tagged 2 moved as one body. The undoped stacks' and crystalline oxides' values were calculated beforehand in the DFT code, with the same PAW files. A threshold shift is the vacuum step of a blank, which is the same stack with a layer of HfO₂, less this stack's.", "check_against_measurements": "This method missed its check: for six elements, differences between mean shifts were 0.32 V off, where 0.25 was allowed and predicting no change gives 0.44. That supports a large change's direction, and not its size. The other quantities are unchecked. No measured shift was compared for Mo. No measured shift was compared for Pa.", "limits": "There is no silicon channel, gate metal or fixed charge, and the layer was put at the interface by hand. The potentials have no explicit long-range electrostatics. PET-MAD's energies favour large dipoles more than r²SCAN's do, so it probably exaggerates differences between layers. The slab's free faces can set its gap. The melt's height is fixed by an assumed volume for each oxide, which the added thickness mostly repeats.", "note": "This is one small glass. Its step scatters from glass to glass by 0.6 to 1.2 V, depending on the layer, so only the mean of many is a prediction. A state's shares are as the DFT code divides it among the atoms, and another division would give other shares.", "zero_of_the_shifts": "The blank only adds HfO₂ to HfO₂, which should shift nothing, yet its vacuum step lies 0.26 ± 0.05 V from that of the stack with no layer, for an unknown cause. So the zero of these shifts is unsure by about that much, and those from the blank were mostly more negative than the measured ones. This layer's mean shift is negative from the blank and positive from the stack with no layer, so the calculation doesn't show which way it moves a threshold.", "threshold_shift_of_all_cells_V": {"mean": -0.238, "standard_error": 0.08, "cells": 124, "mean_from_the_stack_with_no_layer": 0.026}, "r2SCAN": {"vacuum_step_hafnia_less_silica_eV": -0.913, "slab_gap_eV": 2.176, "highest_filled_state_shares": {"Si": 0.0, "O": 0.89, "Hf": 0.03, "Pa": 0.07, "Mo": 0.0}, "lowest_empty_state_shares": {"Si": 0.0, "O": 0.34, "Hf": 0.02, "Pa": 0.07, "Mo": 0.57}, "threshold_shift_V": -0.703, "largest_force_left_eV_per_angstrom": 0.105, "dopants": {"Mo": {"effective_coordination_number": 4.29, "oxygen_bond_angstrom": 1.814, "share_of_its_oxygens_on_Si": 0.0, "share_of_its_oxygens_on_Hf": 0.62}, "Pa": {"effective_coordination_number": 5.06, "oxygen_bond_angstrom": 2.144, "share_of_its_oxygens_on_Si": 0.0, "share_of_its_oxygens_on_Hf": 0.73}}, "Si_O_Si_bridges": 48, "oxygens_on_one_Si": 0, "O_O_bonds": 0}, "structure_from_the_learned_potentials": {"cell_angstrom": [10.5, 10.5, 31.0], "elements": "Si O Si O O O O O O Si O O O O Si Si O Si O Si O O O O Si O Si Si O O Si O O Si Si Si O O O Si O Si O O O Si Si Si Si O O O O O O O O O O O Si Si O O Si O O Si O O O O Hf O O O O O O O O O O O Hf Hf Hf O Hf O O O O O Hf Hf O O Hf O Hf O O O Hf O O O O Hf Hf O O Hf O O O O Hf Hf O O Hf Hf O O Hf O O Hf O O O Hf Hf O O O Hf O Hf O Hf O O Pa Mo O O O O O O O Mo O Mo Mo O O O O O O O O O O Mo Mo O O Pa O O", "tags": "1110101011001010111000011000011000001001101011011110011011100010000111001111212221121112122211122121222212112221222121112112111221111221122122221111111111111111111111111111111", "positions_angstrom": [[5.225, 9.516, 11.673], [10.149, 1.15, 10.46], [2.52, 8.882, 11.674], [9.895, 1.526, 6.397], [6.07, 2.76, 12.511], [2.95, 8.216, 5.675], [7.426, 7.054, 14.563], [3.954, 6.67, 9.1], [8.588, 2.291, 12.443], [9.742, 1.187, 12.054], [7.539, 0.433, 5.629], [5.524, 9.154, 5.6], [1.516, 7.624, 11.942], [8.316, 4.594, 8.041], [8.007, 9.294, 11.7], [4.426, 3.384, 8.923], [3.406, 2.037, 12.765], [7.23, 4.518, 9.206], [1.931, 2.179, 10.72], [0.412, 2.685, 6.94], [1.203, 8.597, 7.586], [1.874, 0.763, 8.564], [1.94, 2.366, 6.524], [7.466, 5.9, 10.042], [8.344, 6.124, 11.402], [10.326, 4.081, 6.375], [7.068, 9.426, 6.07], [8.041, 10.284, 8.67], [0.317, 2.795, 8.569], [5.38, 8.646, 10.292], [2.001, 1.448, 12.178], [9.375, 7.399, 7.62], [2.1, 6.208, 7.169], [9.219, 7.242, 6.003], [4.06, 9.236, 6.33], [2.875, 1.327, 7.374], [1.932, 10.331, 12.034], [3.12, 4.274, 8.594], [8.546, 5.795, 5.678], [7.476, 3.348, 11.884], [6.605, 9.503, 12.495], [1.636, 7.568, 6.396], [8.221, 7.693, 11.771], [5.764, 4.244, 8.57], [7.498, 3.308, 10.272], [4.739, 2.11, 11.794], [8.265, 1.59, 6.506], [4.144, 8.259, 9.323], [0.634, 6.878, 10.774], [4.521, 3.034, 10.495], [7.768, 9.954, 10.215], [0.289, 7.352, 5.47], [3.415, 0.221, 6.331], [9.961, 5.907, 11.321], [2.82, 8.837, 10.072], [9.588, 9.929, 8.334], [7.81, 4.881, 12.36], [4.945, 0.578, 11.311], [9.205, 10.175, 12.353], [7.849, 1.303, 8.084], [10.303, 8.498, 8.384], [2.657, 5.803, 8.644], [1.528, 5.98, 9.782], [7.112, 9.356, 7.702], [8.732, 4.411, 6.497], [4.313, 8.902, 7.881], [8.168, 8.371, 5.469], [0.918, 1.676, 9.56], [3.96, 8.825, 12.441], [10.449, 8.083, 9.928], [4.19, 2.051, 8.02], [7.878, 3.098, 6.004], [4.492, 10.143, 20.07], [6.664, 10.402, 17.391], [0.691, 6.014, 21.92], [7.529, 3.358, 22.333], [0.742, 4.305, 25.53], [4.253, 3.284, 21.09], [4.243, 4.305, 25.53], [0.742, 9.554, 25.531], [9.494, 1.896, 23.521], [4.294, 0.828, 21.822], [2.695, 0.996, 19.632], [7.743, 9.553, 25.53], [7.368, 8.448, 18.354], [0.571, 3.852, 16.46], [6.264, 7.024, 21.184], [4.244, 9.554, 25.53], [3.966, 4.986, 19.983], [5.994, 9.871, 23.711], [5.991, 1.898, 23.521], [9.494, 9.871, 23.71], [8.786, 8.695, 16.79], [8.301, 0.494, 14.782], [7.841, 1.363, 18.791], [2.492, 8.403, 25.101], [4.24, 7.114, 25.468], [1.981, 3.936, 19.77], [9.494, 3.154, 25.103], [5.063, 9.304, 15.234], [4.244, 5.739, 24.0], [7.745, 4.304, 25.531], [7.746, 7.112, 25.471], [4.244, 1.864, 25.478], [9.419, 6.947, 21.258], [2.493, 4.623, 23.712], [8.12, 8.49, 21.521], [5.779, 1.505, 15.334], [9.494, 4.618, 23.708], [5.994, 3.154, 25.104], [9.494, 8.403, 25.102], [3.419, 8.872, 21.057], [0.743, 7.112, 25.475], [4.245, 0.492, 24.005], [2.487, 7.149, 23.517], [4.38, 6.156, 21.676], [0.744, 1.863, 25.476], [9.26, 1.123, 17.169], [7.838, 4.786, 18.861], [2.062, 7.564, 21.469], [2.495, 1.901, 23.523], [7.81, 5.596, 17.002], [9.365, 10.123, 21.122], [2.493, 3.156, 25.105], [0.76, 0.685, 21.872], [0.308, 8.586, 21.344], [2.309, 2.047, 21.416], [5.994, 4.621, 23.713], [5.994, 7.147, 23.519], [6.014, 2.252, 21.452], [7.744, 5.925, 21.934], [2.147, 4.671, 15.428], [9.493, 4.894, 20.279], [7.744, 0.489, 24.003], [0.743, 5.741, 24.001], [5.844, 8.572, 19.813], [2.444, 6.369, 19.882], [7.743, 1.862, 25.473], [0.745, 0.491, 24.004], [7.968, 6.872, 19.468], [7.746, 5.738, 24.001], [9.496, 7.146, 23.519], [5.993, 8.404, 25.101], [2.494, 9.875, 23.714], [7.424, 2.967, 17.477], [9.348, 3.017, 21.596], [3.221, 5.908, 16.321], [0.856, 3.299, 21.902], [0.074, 6.928, 19.409], [6.14, 7.532, 16.995], [4.711, 6.068, 15.274], [7.429, 3.066, 19.946], [3.959, 5.419, 17.88], [4.134, 10.35, 18.027], [0.739, 5.29, 19.244], [0.432, 10.071, 15.446], [9.354, 10.223, 16.026], [2.984, 1.549, 17.827], [1.4, 2.232, 17.271], [4.1, 2.8, 18.064], [3.399, 0.962, 16.122], [6.065, 0.976, 19.85], [1.342, 5.485, 17.541], [7.858, 0.761, 21.921], [8.478, 9.884, 19.282], [9.925, 4.227, 18.101], [2.612, 7.478, 16.352], [6.631, 4.374, 15.06], [6.6, 6.231, 15.765], [5.161, 0.101, 16.277], [0.555, 1.703, 12.901], [9.52, 1.498, 19.987], [7.686, 2.65, 15.357], [9.593, 3.498, 15.237], [5.973, 5.412, 19.76]]}, "structure_after_r2SCAN": {"cell_angstrom": [10.5, 10.5, 31.0], "elements": "Si O Si O O O O O O Si O O O O Si Si O Si O Si O O O O Si O Si Si O O Si O O Si Si Si O O O Si O Si O O O Si Si Si Si O O O O O O O O O O O Si Si O O Si O O Si O O O O Hf O O O O O O O O O O O Hf Hf Hf O Hf O O O O O Hf Hf O O Hf O Hf O O O Hf O O O O Hf Hf O O Hf O O O O Hf Hf O O Hf Hf O O Hf O O Hf O O O Hf Hf O O O Hf O Hf O Hf O O Pa Mo O O O O O O O Mo O Mo Mo O O O O O O O O O O Mo Mo O O Pa O O", "tags": "1110101011001010111000011000011000001001101011011110011011100010000111001111212221121112122211122121222212112221222121112112111221111221122122221111111111111111111111111111111", "positions_angstrom": [[5.222, 9.519, 11.668], [10.153, 1.139, 10.458], [2.523, 8.878, 11.672], [9.895, 1.526, 6.397], [6.063, 2.755, 12.504], [2.95, 8.216, 5.675], [7.397, 6.927, 14.742], [3.954, 6.67, 9.1], [8.593, 2.286, 12.431], [9.742, 1.185, 12.051], [7.539, 0.433, 5.629], [5.524, 9.154, 5.6], [1.518, 7.622, 11.94], [8.316, 4.594, 8.041], [8.0, 9.296, 11.706], [4.426, 3.384, 8.923], [3.406, 2.03, 12.759], [7.231, 4.519, 9.212], [1.925, 2.182, 10.719], [0.412, 2.685, 6.94], [1.203, 8.597, 7.586], [1.874, 0.763, 8.564], [1.94, 2.366, 6.524], [7.466, 5.905, 10.043], [8.335, 6.124, 11.411], [10.326, 4.081, 6.375], [7.068, 9.426, 6.07], [8.041, 10.284, 8.67], [0.317, 2.795, 8.569], [5.382, 8.642, 10.293], [2.001, 1.443, 12.17], [9.375, 7.399, 7.62], [2.1, 6.208, 7.169], [9.219, 7.242, 6.003], [4.06, 9.236, 6.33], [2.875, 1.327, 7.374], [1.932, 10.329, 12.014], [3.12, 4.274, 8.594], [8.546, 5.795, 5.678], [7.476, 3.347, 11.904], [6.598, 9.51, 12.498], [1.636, 7.568, 6.396], [8.205, 7.692, 11.793], [5.764, 4.244, 8.57], [7.498, 3.32, 10.286], [4.738, 2.108, 11.788], [8.265, 1.59, 6.506], [4.147, 8.257, 9.323], [0.634, 6.878, 10.773], [4.511, 3.032, 10.491], [7.767, 9.95, 10.216], [0.289, 7.352, 5.47], [3.415, 0.221, 6.331], [9.954, 5.915, 11.321], [2.827, 8.834, 10.073], [9.588, 9.929, 8.334], [7.802, 4.886, 12.369], [4.945, 0.577, 11.294], [9.199, 10.177, 12.36], [7.849, 1.303, 8.084], [10.303, 8.498, 8.384], [2.657, 5.803, 8.644], [1.524, 5.98, 9.778], [7.112, 9.356, 7.702], [8.732, 4.411, 6.497], [4.313, 8.902, 7.881], [8.168, 8.371, 5.469], [0.917, 1.674, 9.56], [3.962, 8.83, 12.443], [10.451, 8.086, 9.927], [4.19, 2.051, 8.02], [7.878, 3.098, 6.004], [4.386, 10.079, 20.294], [6.527, 10.301, 17.602], [0.59, 5.974, 22.134], [7.453, 3.3, 22.551], [0.635, 4.247, 25.744], [4.152, 3.213, 21.321], [4.136, 4.247, 25.744], [0.636, 9.496, 25.744], [9.388, 1.838, 23.735], [4.206, 0.756, 22.045], [2.604, 0.924, 19.87], [7.636, 9.495, 25.744], [7.256, 8.348, 18.548], [0.506, 3.772, 16.69], [6.15, 6.944, 21.382], [4.138, 9.496, 25.744], [3.868, 4.908, 20.203], [5.887, 9.813, 23.924], [5.885, 1.84, 23.735], [9.388, 9.813, 23.924], [8.674, 8.604, 16.961], [8.307, 0.381, 14.877], [7.715, 1.267, 19.0], [2.386, 8.345, 25.315], [4.133, 7.056, 25.682], [1.874, 3.874, 19.988], [9.387, 3.096, 25.317], [4.901, 9.251, 15.445], [4.137, 5.681, 24.214], [7.639, 4.246, 25.745], [7.639, 7.054, 25.685], [4.138, 1.806, 25.691], [9.319, 6.875, 21.473], [2.386, 4.565, 23.926], [8.029, 8.432, 21.709], [5.766, 1.41, 15.542], [9.387, 4.56, 23.922], [5.887, 3.096, 25.318], [9.387, 8.345, 25.315], [3.35, 8.782, 21.288], [0.637, 7.054, 25.688], [4.138, 0.434, 24.219], [2.381, 7.091, 23.73], [4.267, 6.079, 21.889], [0.637, 1.805, 25.69], [9.05, 1.064, 17.284], [7.751, 4.69, 19.084], [1.965, 7.497, 21.68], [2.388, 1.843, 23.736], [7.719, 5.496, 17.214], [9.266, 10.034, 21.309], [2.387, 3.098, 25.319], [0.624, 0.666, 22.068], [0.217, 8.531, 21.534], [2.203, 2.022, 21.651], [5.888, 4.563, 23.926], [5.888, 7.089, 23.732], [5.936, 2.189, 21.678], [7.636, 5.874, 22.14], [2.122, 4.504, 15.668], [9.421, 4.803, 20.494], [7.638, 0.431, 24.217], [0.636, 5.683, 24.214], [5.745, 8.492, 20.003], [2.333, 6.286, 20.099], [7.637, 1.804, 25.686], [0.638, 0.433, 24.218], [7.868, 6.788, 19.668], [7.639, 5.68, 24.215], [9.39, 7.088, 23.732], [5.887, 8.346, 25.314], [2.388, 9.817, 23.927], [7.314, 2.896, 17.704], [9.258, 2.886, 21.797], [3.181, 5.77, 16.516], [0.755, 3.264, 22.142], [-0.02, 6.87, 19.608], [6.064, 7.441, 17.13], [4.696, 5.843, 15.471], [7.352, 2.975, 20.17], [3.875, 5.376, 18.112], [4.011, 10.295, 18.246], [0.643, 5.238, 19.454], [0.379, 9.96, 15.726], [9.264, 10.116, 16.194], [2.886, 1.496, 18.081], [1.282, 2.146, 17.536], [3.991, 2.755, 18.351], [3.337, 0.974, 16.352], [5.97, 0.887, 20.08], [1.259, 5.426, 17.747], [7.778, 0.717, 22.119], [8.369, 9.784, 19.458], [9.826, 4.19, 18.294], [2.578, 7.338, 16.444], [6.721, 4.238, 15.196], [6.554, 6.119, 15.945], [5.044, 0.048, 16.481], [0.558, 1.683, 12.9], [9.407, 1.403, 20.159], [7.671, 2.523, 15.616], [9.57, 3.366, 15.442], [5.872, 5.321, 19.978]]}, "run_times": ["melt and quench of 2 cells with the learned potential PET-MAD, 64 runs (175 atoms): 2,319 to 5,600 s each on 4 vCPUs (AMD EPYC, Intel Xeon).", "r²SCAN relaxation, 127 runs (175 atoms): 278 to 2,631 s each on 16 vCPUs (AMD EPYC, Intel Xeon).", "HSE06 single point, 4 runs (175 atoms): 526 to 1,227 s each on 16 vCPUs (AMD EPYC, Intel Xeon)."]}